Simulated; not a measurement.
{"formula": "ZnSb4(NH3)6S7", "space_group": "P-1", "property": "band gap under pressure", "method": {"name": "r²SCAN+rVV10, from cells of slightly less and more volume with the shape and atoms relaxed, at 0 K", "program": "dft", "known_error": "In our tests of r²SCAN on nine mostly stiff crystals without moments, the gap's dE/d ln V was on average 1.0 eV from the measured one and its dE/dP 7 meV per GPa, though a soft crystal's error per GPa can be many times that."}, "notes": ["Its molecules, chains or layers are only weakly bound to one another, so the modulus, and any slope per GPa, is rough.", "The slopes leave out spin–orbit coupling, which can change them.", "The remaining notes are on the crystal's structure and ground state.", "The gap in r²SCAN+rVV10 is typically 20 to 30% too narrow, by our tests."], "caution": "Some of these results are doubtful; see the notes after them.", "values": {"gap_slope_with_pressure_meV_per_GPa": -46.1, "gap_slope_with_log_volume_eV": 0.9, "least_direct_gap_slope_with_log_volume_eV": 1.16, "hydrostatic_bulk_modulus_GPa": 19.4}, "structure": {"cell": {"a": 7.16, "b": 11.677, "c": 12.421, "alpha": 104.56, "beta": 89.63, "gamma": 99.84}, "sites": [["Zn", "2i", 0.17, 0.2453, 0.3397], ["Sb", "2i", 0.1864, 0.216, 0.815], ["Sb", "2i", 0.2626, 0.5238, 1.0025], ["Sb", "2i", 0.2839, 0.7016, 0.2865], ["Sb", "2i", 0.3772, 0.8851, 0.0635], ["N", "2i", -0.0069, 0.3736, 0.3124], ["N", "2i", 0.0883, 0.8644, 0.6249], ["N", "2i", 0.1366, 0.1481, 0.1628], ["N", "2i", 0.2091, 0.3485, 0.5111], ["N", "2i", 0.3493, 0.1233, 0.372], ["N", "2i", 0.4279, 0.3593, 0.3076], ["H", "2i", 0.0664, 0.1923, 0.1198], ["H", "2i", 0.0503, 0.6293, 0.7664], ["H", "2i", 0.0676, 0.9341, 0.5937], ["H", "2i", 0.0658, 0.4585, 0.3456], ["H", "2i", 0.122, 0.3109, 0.5629], ["H", "2i", 0.1245, 0.6353, 0.6418], ["H", "2i", 0.0624, 0.0629, 0.1471], ["H", "2i", 0.1611, 0.8124, 0.5666], ["H", "2i", 0.1772, 0.8998, 0.6932], ["H", "2i", 0.1849, 0.4336, 0.5203], ["H", "2i", 0.2645, 0.1451, 0.1269], ["H", "2i", 0.2768, 0.0408, 0.3744], ["H", "2i", 0.3452, 0.3562, 0.5401], ["H", "2i", 0.4167, 0.4481, 0.332], ["H", "2i", 0.4478, 0.1068, 0.3132], ["H", "2i", 0.4237, 0.1583, 0.4461], ["H", "2i", 0.4673, 0.651, 0.6424], ["H", "2i", 0.4731, 0.3427, 0.2281], ["S", "2i", 0.0336, 0.6481, 0.9799], ["S", "2i", 0.0579, 0.8429, 0.3471], ["S", "2i", 0.2806, 0.4235, 0.8005], ["S", "2i", 0.3048, 0.6394, 0.4513], ["S", "2i", 0.344, 0.9483, 0.8864], ["S", "2i", 0.4362, 0.1329, 0.6915], ["S", "2i", 0.4663, 0.2835, 0.0151]], "relaxed_in": "r²SCAN+rVV10", "starting_structure": "a calculated one from the Materials Project"}, "ground_state": {"method": "r²SCAN+rVV10", "program": "dft", "energy_above_hull_meV_per_atom": 0, "band_gap_eV": 2.04, "band_gap_with_spin_orbit_eV": 2.01, "magnetic_order": "none"}, "notes_on_the_results": {"notes": ["With 2% less and more volume (steps of 0.02 in ln V), and the shape and atoms relaxed, the pressure changes by +0.41 and −0.37 GPa, which is a bulk modulus of 19.4 GPa. Each 1% of volume changes a by 0.25%, b by 0.29% and c by 0.38%, and the angles too.", "The r²SCAN+rVV10 gap changes by −20 meV when squeezed and by +15 meV when stretched, so dE/d ln V is 0.90 eV and dE/dP is −46.1 meV per GPa.", "The least direct gap changes by −25 meV when squeezed and by +21 meV when stretched, so its dE/d ln V is 1.16 eV and its dE/dP is −59.5 meV per GPa.", "A slope of under 1 eV in the volume is within the method's error, so even its sign is unsure."]}, "run_times": {"this_property": ["r²SCAN+rVV10 relaxation in a fixed cell, 9 runs (72 atoms, 48 k-points): from 44 s (1 step) to 3.2 min (11 steps) on 16 vCPUs, summing to 20 min.", "r²SCAN+rVV10 single point with band energies, 3 runs (72 atoms, 12 k-points, bands at 36 k-points): 25 to 26 s each on 16 vCPUs, summing to 77 s.", "Together these used 5.6 vCPU-hours."]}}